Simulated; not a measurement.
{"formula": "La2CuSn3", "space_group": "Fmmm", "property": "relaxed structure and formation energy", "method": {"name": "r²SCAN", "program": "dft", "known_error": "On alloys and other crystals with few anions or none in our tests, it missed measured formation enthalpies by 0.05 eV per atom and volumes by 1.5% on average. Its competing phases and elements may have used any of our builds. Put on one zero, their energies agreed within 0.13 meV per atom in nine of ten, but about one magnetic run in fifty ended in another state."}, "notes": ["The values with spin–orbit coupling rest on a further run, with no atom moved. All the others leave it out.", "The hull is built from a list of measured and predicted phases of these elements, in the same method. Most of those were relaxed by a learned potential and then loosely by DFT, which in a few left the potential's cell as it was.", "In our tests the cohesive energies of 22 transition metals missed by 0.4 eV per atom on average, and a compound carries its elements' errors in proportion.", "The states at the Fermi level are averaged over about 0.1 eV.", "A label such as La1 counts that element's sites, in the structure's order.", "The formation energy is relative to double hcp La, fcc Cu and grey Sn.", "r²SCAN puts grey tin, the reference for Sn, about 0.1 eV per atom too far below white tin, the metal (against the real difference in Mehl et al., arXiv:2010.07168). So a metal's formation energy can be about 0.1 eV too high for each Sn atom, as our fit to measured intermetallics also finds, with a wide scatter. That changes its energy above the hull only where elemental Sn is a competing phase."], "structure": {"cell": {"a": 9.219, "b": 8.954, "c": 15.942}, "sites": [["La", "8f", 0.25, 0.25, 0.25], ["La", "8h", 0, 0.2398, 0], ["Cu", "8i", 0, 0, 0.3306], ["Sn", "8i", 0, 0, 0.1736], ["Sn", "16n", 0.2295, 0, 0.4121]], "relaxed_in": "r²SCAN", "before_relaxation": {"source": "a guess, made by putting other elements into a known structure and scaling its cell", "space_group": "Fmmm", "cell": {"a": 8.912, "b": 9.5, "c": 15.379}, "sites": [["La", "8f", 0.25, 0.25, 0.25], ["La", "8h", 0, 0.2418, 0], ["Cu", "8i", 0, 0, 0.3337], ["Sn", "8i", 0, 0, 0.1716], ["Sn", "16n", 0.239, 0, 0.4145]]}}, "values": {"formation_energy_eV_per_atom": -0.698, "energy_above_hull_meV_per_atom": 27, "cohesive_energy_eV_per_atom": 4.29, "band_gap_eV": 0.0, "states_at_fermi_level_per_eV_per_atom": 0.36, "unenhanced_sommerfeld_coefficient_mJ_per_K2_per_mol_of_atoms": 0.86, "density_g_per_cm3": 7.04, "volume_Å3_per_atom": 27.42, "magnetic_order": "none", "formation_energy_with_spin_orbit_eV_per_atom": -0.7, "band_gap_with_spin_orbit_eV": 0.0, "states_at_fermi_level_with_spin_orbit_per_eV_per_atom": 0.36, "dimensions_of_bonding": 3, "is_polar": false, "nearest_neighbours_Å": {"Cu–Sn": 2.48, "La–Sn": 3.42}, "neighbours": {"La1": "8 Sn (4 at 3.42 and 4 at 3.44 Å) and 4 Cu at 3.46 Å", "La2": "10 Sn (4 at 3.44, 2 at 3.50 and 4 at 3.58 Å) and 2 Cu at 3.57 Å", "Cu": "3 Sn (2 at 2.48 and 1 at 2.50 Å) and 6 La (4 at 3.46 and 2 at 3.57 Å)", "Sn1": "1 Cu at 2.50 Å, 2 Sn at 2.84 Å and 6 La (4 at 3.44 and 2 at 3.50 Å)", "Sn2": "1 Cu at 2.48 Å, 2 Sn at 2.80 and 2.84 Å and 6 La (2 at 3.42, 2 at 3.44 and 2 at 3.58 Å)"}, "lowest_mixture_of_other_formulas": [{"formula": "La3Cu2Sn4", "space_group": "C2/m", "share_of_atoms": 0.6, "formation_energy_eV_per_atom": -0.714, "structure_is_from": "Alexandria"}, {"formula": "La2CuSn4", "space_group": "Pnma", "share_of_atoms": 0.233, "formation_energy_eV_per_atom": -0.673, "structure_is_by_analogy": true}, {"formula": "La2Sn3", "space_group": "P-1", "share_of_atoms": 0.167, "formation_energy_eV_per_atom": -0.837, "structure_is_from": "the Materials Project"}], "energy_above_that_mixture_meV_per_atom": 27}, "notes_on_the_results": {"notes": ["DFT reaches this structure both by itself and after a learned potential has taken the relaxation's first steps. No distortion of lower symmetry was looked for, except any that an order of spins or orbitals brings, so the crystal may be unstable against one.", "Another structure of this formula, one built by analogy with a form of La₂CuSi₃, in space group P-6m2, lies 110 meV per atom above the crystal.", "No lower state came from starting with parallel or opposed spins."]}, "run_times": {"relaxation_and_ground_state": ["The learned potential PET-MAD, first guess at the structure, which DFT may not use (12 atoms): 11 s on 4 vCPUs (Intel Xeon).", "r²SCAN single point, 3 runs (12 atoms): from 17 s (128 k-points, light settings) to 27 s (32 k-points, spin-polarised) on 4 vCPUs (AMD EPYC), summing to 70 s.", "r²SCAN single point, 9 runs: from 9 s (12 atoms, 128 k-points, spin-polarised, light settings) to 37 s (24 atoms, 64 k-points, spin-polarised, light settings) on 16 vCPUs (AMD EPYC), summing to 2.9 min.", "r²SCAN relaxation (12 atoms, 128 k-points, 5 steps): 15 s on 16 vCPUs (AMD EPYC).", "r²SCAN relaxation (12 atoms, 45 k-points, 5 steps): 23 s on 4 vCPUs (AMD EPYC).", "r²SCAN single point with band energies (12 atoms, 147 k-points, bands at 110 k-points): 19 s on 16 vCPUs (AMD EPYC).", "r²SCAN single point with density of states (12 atoms, 75 k-points, 600-point k-mesh for the density of states): 15 s on 16 vCPUs (AMD EPYC).", "r²SCAN+SOC single point with density of states (12 atoms, 75 k-points, 600-point k-mesh for the density of states): 45 s on 16 vCPUs (AMD EPYC).", "Together these used 79 vCPU-minutes."]}}